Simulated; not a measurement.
{"formula": "Y4CSe", "space_group": "C2/c", "property": "relaxed structure and formation energy", "method": {"name": "r²SCAN", "program": "dft", "known_error": "On alloys and other crystals with few anions or none in our tests, it missed measured formation enthalpies by 0.05 eV per atom and volumes by 1.5% on average. Its competing phases and elements may have used any of our builds. Put on one zero, their energies agreed within 0.13 meV per atom in nine of ten, but about one magnetic run in fifty ended in another state."}, "notes": ["A learned potential took the relaxation's first steps, and DFT finished it. No distortion of lower symmetry was looked for, except any that an order of spins or orbitals brings, so the crystal may be unstable against one.", "The hull is built from a list of measured and predicted phases of these elements, in the same method. Most of those were relaxed by a learned potential and then loosely by DFT, which in a few left the potential's cell as it was.", "In our tests the cohesive energies of 22 transition metals missed by 0.4 eV per atom on average, and a compound carries its elements' errors in proportion.", "The states at the Fermi level are averaged over about 0.1 eV.", "A label such as Y1 counts that element's sites, in the structure's order.", "The formation energy is relative to hcp Y (ferromagnetic in r²SCAN, unlike the real metal; the moments lower that metal by about 40 meV per Y atom), graphite and trigonal Se.", "Our list of phases has no other structure of this formula, so none was compared."], "caution": "Some of these results are doubtful; see the notes after them.", "values": {"formation_energy_eV_per_atom": -0.864, "energy_above_hull_meV_per_atom": 76, "cohesive_energy_eV_per_atom": 5.3, "band_gap_eV": 0.0, "states_at_fermi_level_per_eV_per_atom": 0.55, "unenhanced_sommerfeld_coefficient_mJ_per_K2_per_mol_of_atoms": 1.28, "density_g_per_cm3": 4.8, "volume_Å3_per_atom": 25.76, "magnetic_order": "antiferromagnetic", "kind_of_order_is_decided_in_this_method": false, "net_moment_μB_per_formula_unit": 0.0, "dimensions_of_bonding": 3, "is_polar": false, "nearest_neighbours_Å": {"Y–C": 2.46, "Y–Se": 2.79}, "neighbours": {"Y1": "1 C at 2.46 Å, 1 Se at 2.79 Å (C–Y–Se 95°) and 5 Y at 3.32 to 3.65 Å", "Y2": "2 C at 2.48 and 2.56 Å (96° apart), 2 Se at 2.84 and 2.90 Å and 7 Y at 3.36 to 3.68 Å", "C": "6 Y (2 at 2.46, 2 at 2.48 and 2 at 2.56 Å) [CY₆ octahedron, angles 84 to 94°]", "Se": "6 Y (2 at 2.79, 2 at 2.84 and 2 at 2.90 Å) [SeY₆ octahedron, angles 80 to 105°]"}, "lowest_mixture_of_other_formulas": [{"formula": "Y2CSe", "space_group": "R-3m", "share_of_atoms": 0.667, "formation_energy_eV_per_atom": -1.41, "structure_is_from": "Alexandria"}, {"formula": "Y", "share_of_atoms": 0.333}], "energy_above_that_mixture_meV_per_atom": 76}, "structure": {"cell": {"a": 7.738, "b": 14.916, "c": 6.488, "beta": 124.35}, "sites": [["Y", "8f", 0.2079, 0.1853, 0.2365], ["Y", "8f", 0.2139, 0.0585, 0.7119], ["C", "4e", 0, 0.0633, 0.25], ["Se", "4e", 0, 0.5709, 0.25]], "relaxed_in": "r²SCAN", "before_relaxation": {"source": "a calculated one from the Alexandria database", "space_group": "C2/c", "cell": {"a": 7.76, "b": 14.857, "c": 6.493, "beta": 124.19}, "sites": [["Y", "8f", 0.2063, 0.1862, 0.2349], ["Y", "8f", 0.2143, 0.0585, 0.7128], ["C", "4e", 0, 0.0632, 0.25], ["Se", "4e", 0, 0.5718, 0.25]]}}, "notes_on_the_results": {"notes": ["Through its 1 C and 1 Se, Y1 shares an edge with 1 Y, and corners with 8 Y (Y–C/Se–Y 85 to 176°). Through its 2 C and 2 Se, Y2 shares edges with 5 Y, and corners with 10 Y (Y–C/Se–Y 87 to 177°).", "The magnetic order is undecided, since the lowest states are too close to rank with confidence. Only some starts reach its moments, and DFT often gives such a metal moments that the real one lacks, so this one's may not be real."]}, "run_times": {"relaxation_and_ground_state": ["The learned potential PET-MAD, first guess at the structure, which DFT may not use (12 atoms): 18 s on 4 vCPUs (AMD EPYC).", "r²SCAN single point, 3 runs (12 atoms): from 15 s (120 k-points, light settings) to 35 s (36 k-points, spin-polarised) on 4 vCPUs, summing to 68 s.", "r²SCAN single point, 12 runs: from 8 s (12 atoms, 320 k-points) to 2.3 min (24 atoms, 64 k-points, spin-polarised, light settings) on 16 vCPUs, summing to 9.7 min.", "r²SCAN relaxation, 4 runs (12 atoms, 128 k-points): from 39 s to 42 s (both of those: spin-polarised, 5 steps) on 16 vCPUs, summing to 2.7 min.", "r²SCAN single point with band energies (12 atoms, 320 k-points, bands at 230 k-points, spin-polarised): 1.7 min on 16 vCPUs (Intel Xeon).", "Together these used 3.9 vCPU-hours."]}}